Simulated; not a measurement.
{"formula": "SrNi2BiSb", "space_group": "P2_1/m", "property": "relaxed structure and formation energy", "method": {"name": "r²SCAN", "program": "dft", "known_error": "On compounds other than oxides and halides in our tests, it missed measured formation enthalpies by 0.06 eV per atom and volumes by 1.6% on average. Its competing phases and elements may have used any of our builds. Put on one zero, their energies agreed within 0.13 meV per atom in nine of ten, but about one magnetic run in fifty ended in another state."}, "notes": ["A learned potential took the relaxation's first steps, and DFT finished it. No distortion of lower symmetry was looked for, except any that an order of spins or orbitals brings, so the crystal may be unstable against one.", "The values with spin–orbit coupling rest on a further run, with no atom moved. All the others leave it out. In our tests on four compounds of Pb, formation energies lay 0.12 eV per atom below measured enthalpies on average without the coupling, and 0.03 below with it.", "The hull is built from a list of measured and predicted phases of these elements, in the same method. Most of those were relaxed by a learned potential and then loosely by DFT, which in a few left the potential's cell as it was.", "In our tests the cohesive energies of 22 transition metals missed by 0.4 eV per atom on average, and a compound carries its elements' errors in proportion.", "Without spin–orbit coupling, which lowers free atoms of Tl, Pb, Bi and Po, the cohesive energy is too high.", "The states at the Fermi level are averaged over about 0.1 eV.", "A label such as Ni1 counts that element's sites, in the structure's order.", "Our list of phases has no other structure of this formula, so none was compared."], "structure": {"cell": {"a": 4.597, "b": 4.568, "c": 10.307, "beta": 90.74}, "sites": [["Sr", "2e", 0.2476, 0.25, 0.2332], ["Ni", "2e", 0.2517, 0.25, 0.6355], ["Ni", "2e", 0.7776, 0.25, 0.0001], ["Bi", "2e", 0.7497, 0.25, 0.5005], ["Sb", "2e", 0.2644, 0.25, 0.8807]], "relaxed_in": "r²SCAN", "before_relaxation": {"source": "a calculated one, made by putting other elements into a structure from the Materials Project or the Crystallography Open Database and relaxing it with the learned potential PET-OMat", "space_group": "P2_1/m", "cell": {"a": 4.664, "b": 4.572, "c": 10.324, "beta": 91.6}, "sites": [["Sr", "2e", 0.2437, 0.25, 0.2339], ["Ni", "2e", 0.2587, 0.25, 0.6376], ["Ni", "2e", 0.7989, 0.25, 0.0006], ["Bi", "2e", 0.7511, 0.25, 0.5014], ["Sb", "2e", 0.2783, 0.25, 0.8828]]}}, "values": {"formation_energy_eV_per_atom": -0.45, "energy_above_hull_meV_per_atom": 60, "cohesive_energy_eV_per_atom": 3.64, "band_gap_eV": 0.0, "states_at_fermi_level_per_eV_per_atom": 0.55, "unenhanced_sommerfeld_coefficient_mJ_per_K2_per_mol_of_atoms": 1.3, "density_g_per_cm3": 8.22, "volume_Å3_per_atom": 21.65, "magnetic_order": "none", "formation_energy_with_spin_orbit_eV_per_atom": -0.428, "band_gap_with_spin_orbit_eV": 0.0, "states_at_fermi_level_with_spin_orbit_per_eV_per_atom": 0.57, "dimensions_of_bonding": 3, "is_polar": false, "nearest_neighbours_Å": {"Ni–Sb": 2.53, "Ni–Bi": 2.68, "Sr–Ni": 3.21}, "neighbours": {"Sr": "8 Ni at 3.21 to 3.52 Å, 4 Sb (2 at 3.42 and 2 at 3.47 Å) and 4 Bi (3 at 3.57 and 1 at 3.60 Å) [1 more Sb at 3.64 Å]", "Ni1": "1 Sb at 2.53 Å, 4 Bi (3 at 2.68 and 1 at 2.69 Å) and 4 Sr (2 at 3.50 and 2 at 3.52 Å)", "Ni2": "4 Sb (1 at 2.57, 2 at 2.60 and 1 at 2.65 Å), 4 Ni (2 at 3.07 and 2 at 3.43 Å) and 4 Sr (1 at 3.21, 2 at 3.32 and 1 at 3.44 Å)", "Bi": "4 Ni (3 at 2.68 and 1 at 2.69 Å), 4 Bi at 3.24 Å and 4 Sr (3 at 3.57 and 1 at 3.60 Å) [distorted cuboctahedron]", "Sb": "5 Ni at 2.53 to 2.65 Å and 4 Sr (2 at 3.42 and 2 at 3.47 Å) [1 more Sr at 3.64 Å]"}, "shortest_distances_of_other_pairs_Å": {"Sb–Sb": 3.98}, "lowest_mixture_of_other_formulas": [{"formula": "SrBi", "space_group": "P-62m", "share_of_atoms": 0.4, "formation_energy_eV_per_atom": -1.019, "structure_is_by_analogy": true}, {"formula": "NiSb", "space_group": "P6_3/mmc", "share_of_atoms": 0.4, "formation_energy_eV_per_atom": -0.255, "structure_is_from": "the Materials Project"}, {"formula": "Ni", "share_of_atoms": 0.2}], "energy_above_that_mixture_meV_per_atom": 60}, "notes_on_the_results": {"notes": ["The formation energy is relative to fcc Sr (ferromagnetic in r²SCAN, unlike the real metal; the moments lower that metal by about 8 meV per Sr atom), ferromagnetic fcc Ni, rhombohedral Bi and rhombohedral Sb.", "No lower state came from starting with parallel or opposed spins."]}, "run_times": {"relaxation_and_ground_state": ["The learned potential PET-OMat, first guess at the structure, which DFT may not use (10 atoms): 14 s on 4 vCPUs (AMD EPYC).", "r²SCAN single point, 9 runs: from 20 s (10 atoms, 50 k-points, spin-polarised) to 65 s (10 atoms, 432 k-points) on 4 vCPUs, summing to 6.2 min.", "r²SCAN single point (10 atoms, 144 k-points, spin-polarised, light settings): 15 s on 16 vCPUs (Intel Xeon Platinum 8488C).", "r²SCAN single point (20 atoms, 72 k-points, spin-polarised, light settings): 4 s on one H100 GPU.", "r²SCAN relaxation, 2 runs (10 atoms, 5 steps): 15 s (168 k-points) and 16 s (432 k-points) on 16 vCPUs (AMD EPYC).", "r²SCAN single point with band energies (10 atoms, 210 k-points, bands at 303 k-points): 10 s on 16 vCPUs (AMD EPYC).", "r²SCAN single point with density of states (10 atoms, 96 k-points, 768-point k-mesh for the density of states): 29 s on 4 vCPUs (AMD EPYC 9R45).", "r²SCAN+SOC single point with density of states (10 atoms, 96 k-points, 768-point k-mesh for the density of states): 92 s on 16 vCPUs (Intel Xeon).", "Together these used 67 vCPU-minutes and 4 s of an H100."]}}